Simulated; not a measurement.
{"formula": "TmNiBi", "space_group": "F-43m", "property": "surface energy and band edges", "of": {"face": "(1 0 0)", "termination": "half a plane of Ni, with TmBi at 1.59 Å beneath it as cut"}, "method": {"name": "r²SCAN on a slab, with HSE06 for the band edges that are marked so", "program": "our DFT code", "known_error": "In our tests on ten faces, ionisation energies were on average 0.4 eV off in HSE06 and 0.8 in r²SCAN, and up to 1.1 and 1.7 too low (MgO), and seven faces' affinities 0.3 and 0.4 eV off on average, and up to 0.9 and 1.2; the surface energy is untested."}, "notes": ["The slab has no spin, so any moment that Ni would take up at the face is left out.", "The band edges given are the crystal's own.", "The surface stress is rough: in our test on one face of a metal, it went from 0.8 to 1.9 N/m with the mesh and the thickness.", "The cut leaves half of one plane on each side, and a face that ends in a whole plane can have very different values.", "The cut breaks 9.9 Ni–Bi (2.76 Å), 9.9 Tm–Bi (3.19 Å) and 9.9 Tm–Ni (2.76 Å) bonds per nm², for the two new faces together.", "The band edges leave out the 4f levels of Tm, which may really lie in the gap and set the ionisation energy or the affinity.", "The slab is bare and stoichiometric. A learned potential (PET-OMat) chose its cut and starting positions, from which r²SCAN relaxed it, with its middle held. A reconstruction may have been missed.", "The remaining notes are on the crystal's structure and ground state.", "Tm is calculated as trivalent, with its 4f electrons held in the core, so their moment and levels are left out. Its PAW file is pslibrary's, regenerated with an added f projector that was set by agreement with VASP.", "Tm's empty 4f level may really lie below the conduction band, and narrow the gap.", "Without spin–orbit coupling, the gap in r²SCAN of a compound of Pb, Bi or Po can be far wider than the real one, as it is in PbTe and Bi₂Te₃.", "The ground state's values with spin–orbit coupling are our DFT code's without it, plus the changes that VASP finds in r²SCAN, since our DFT code can't add it with our PAW files that hold 4f electrons in the core."], "caution": "Some of these results are doubtful; see the notes after them.", "values": {"surface_energy_J_per_m2": 1.26, "ionisation_energy_eV": 3.61, "electron_affinity_eV": 3.35, "ionisation_energy_hse06_eV": 3.6, "electron_affinity_hse06_eV": 3.34, "work_function_eV": 3.42, "gap_at_face_eV": 0.0, "tensile_surface_stress_averaged_over_directions_N_per_m": 0.1, "outer_atoms_move_out_from_slab_middle_A": {"Ni": -0.45}}, "structure": {"cell": {"a": 6.37}, "sites": [["Tm", "4a", 0, 0, 0], ["Ni", "4c", 0.25, 0.25, 0.25], ["Bi", "4b", 0.5, 0.5, 0.5]], "relaxed_in": "r²SCAN", "starting_structure": "a calculated one from the Materials Project", "slab": {"atoms": 42, "thickness_A": 22.3, "surface_cell": {"a": 6.37, "b": 6.37, "gamma": 90.0}}}, "ground_state": {"method": "r²SCAN", "program": "our DFT code", "energy_above_hull_meV_per_atom": 0, "magnetic_order_without_4f_moments": "none"}, "notes_on_the_results": {"notes": ["The face has states of its own at the Fermi level. Moments or a larger reconstruction could open a gap and lower the energy.", "HSE06 was run on a mesh that is coarse for a slab with no gap, so its band edges are less sure.", "The values leave out spin–orbit coupling, which takes the crystal's gap from 0.26 to 0.21 eV, and can move both band edges.", "Another cut of this face gives 1.29 J/m², as the mean of its two sides.", "The remaining notes are on the crystal's structure and ground state.", "The ground state's band edges weren't searched for again with spin–orbit coupling, so its gap with that may be too wide."]}, "run_times": {"this_property": ["The learned potential PET-OMat, first guess at the structure, which DFT may not use (3 atoms): 9 s on 4 vCPUs (AMD EPYC).", "The learned potential PET-OMat, screening and relaxations of candidate slabs, 3 runs (at most 128 atoms): from 17 s (1 face) to 68 s (8 faces) on 16 vCPUs (Intel Xeon), summing to 1.8 min.", "Our DFT code, r²SCAN relaxation in a fixed cell, 11 runs (cell with vacuum): from 15 s (12 atoms, 64 k-points, 4 steps) to 77 s (42 atoms, 36 k-points, 4 steps) on 16 vCPUs (AMD EPYC), summing to 5.9 min.", "Our DFT code, r²SCAN relaxation in a fixed cell (12 atoms, 25 k-points, cell with vacuum, 4 steps): 25 s on 4 vCPUs (AMD EPYC).", "Our DFT code, r²SCAN single point, 9 runs (cell with vacuum): from 25 s (18 atoms, 144 k-points) to 88 s (42 atoms, 81 k-points) on 16 vCPUs (AMD EPYC), summing to 6.9 min.", "Our DFT code, r²SCAN single point, 13 runs: from 12 s (3 atoms, 539 k-points) to 88 s (3 atoms, 3,132 k-points) on 4 vCPUs, summing to 10 min.", "Our DFT code, r²SCAN single point with band energies, 3 runs (cell with vacuum): from 44 s (21 atoms, 144 k-points, bands at 28 k-points) to 1.7 min (42 atoms, 81 k-points, bands at 16 k-points) on 16 vCPUs (AMD EPYC), summing to 4.1 min.", "Our DFT code, r²SCAN single point with band energies, 2 runs (3 atoms, bands at 1 k-point): 5 s (6×6×6 k-mesh) and 5 s (7×7×7 k-mesh) on 4 vCPUs (AMD EPYC).", "Our DFT code, HSE06 single point, 5 runs: from 12 s (3 atoms, 6×6×6 k-mesh) to 36 min (30 atoms, 16 k-points, cell with vacuum) on 16 vCPUs (AMD EPYC), summing to 67 min.", "Our DFT code, HSE06 single point with band energies (3 atoms, 6×6×6 k-mesh, bands at 2 k-points): 23 s on 16 vCPUs (AMD EPYC).", "Together these used 24 vCPU-hours.", "These runs were for 4 cuts of its faces together."]}}